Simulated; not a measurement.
{"formula": "SrCl2·2H2O", "space_group": "C2/c", "property": "surface energy and band edges", "of": {"face": "(1 1 0)", "termination": "Cl, with H at 1.30 Å beneath it as cut"}, "method": {"name": "r²SCAN+rVV10 on a slab", "program": "dft"}, "notes": ["The cut isn't flat, but goes round some atoms.", "The slab is bare and stoichiometric. A learned potential (PET-OMat) chose its cut and starting positions, from which r²SCAN+rVV10 relaxed it.", "The remaining notes are on the crystal's structure and ground state.", "The gap in r²SCAN+rVV10 is typically 20 to 30% too narrow, by our tests."], "caution": "Some of these results are doubtful; see the notes after them.", "values": {"surface_energy_J_per_m2": null, "ionisation_energy_eV": null, "electron_affinity_eV": null}, "structure": {"cell": {"a": 11.596, "b": 6.359, "c": 6.633, "beta": 106.23}, "sites": [["Sr", "4e", 0, 0.2391, 0.25], ["O", "8f", 0.1094, 0.0837, 0.9734], ["H", "8f", 0.1222, 0.1966, 0.8799], ["H", "8f", 0.1904, 0.0466, 0.057], ["Cl", "8f", 0.1477, 0.4068, 0.6564]], "relaxed_in": "r²SCAN+rVV10", "starting_structure": "a measured one, of the deuterated compound, from the Crystallography Open Database", "slab": {"atoms": 54, "thickness_A": 16.6, "surface_cell": {"a": 6.63, "b": 6.61, "gamma": 75.8}}}, "ground_state": {"method": "r²SCAN+rVV10", "program": "dft", "energy_above_hull_meV_per_atom": 0, "magnetic_order": "none"}, "notes_on_the_results": {"notes": ["More than 3.5 Å below the face, neighbouring atoms move 0.7 Å against each other as the slab relaxes, so it may no longer be a piece of this crystal. So its figures are unreliable, and none is given as a value.", "The cut breaks 9.4 Sr–Cl (3.00 Å) bonds per nm², besides 4.7 H···Cl (2.29 Å) hydrogen bonds, for the two new faces together."], "on_the_method": {"known_error": "None applies, since it gives no value."}}, "run_times": {"this_property": ["The learned potential PET-OMat, first guess at the structure, which DFT may not use (18 atoms): 9 s on 4 vCPUs (AMD EPYC).", "The learned potential PET-OMat, screening and relaxations of candidate slabs, 4 runs: from 3.6 min (at most 128 atoms, 1 face) to 10 min (at most 128 atoms, 14 faces) on 16 vCPUs, summing to 24 min.", "r²SCAN+rVV10 relaxation in a fixed cell, 5 runs (9 k-points, cell with vacuum): from 21 s (36 atoms, 6 steps) to 1.9 min (54 atoms, 16 steps) on 16 vCPUs (Intel Xeon), summing to 4.0 min.", "r²SCAN+rVV10 single point, 5 runs (16 k-points, cell with vacuum): from 19 s (36 atoms) to 35 s (54 atoms) on 16 vCPUs (Intel Xeon), summing to 2.4 min.", "r²SCAN+rVV10 single point, 5 runs: from 12 s (18 atoms, 4×4×4 k-mesh) to 28 s (36 atoms, 4 k-points, cell with vacuum) on 4 vCPUs (Intel Xeon), summing to 92 s.", "r²SCAN+rVV10 single point with band energies, 2 runs (54 atoms, 16 k-points, cell with vacuum): 34 s (bands at 16 k-points) and 46 s (bands at 20 k-points) on 16 vCPUs (Intel Xeon).", "r²SCAN+rVV10 single point with band energies, 2 runs (18 atoms, bands at 1 k-point): 9 s (3×3×3 k-mesh) and 10 s (36 k-points) on 4 vCPUs (Intel Xeon).", "HSE06 single point (18 atoms, 3×3×3 k-mesh): 9 s on 16 vCPUs (AMD EPYC).", "HSE06 single point, 2 runs (36 atoms, 4 k-points, cell with vacuum): 26 to 38 s each on 16 vCPUs (Intel Xeon).", "Together these used 8.9 vCPU-hours.", "These runs were for 3 cuts of its faces together."]}}